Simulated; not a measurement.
{"formula": "Bi12GeO20", "space_group": "I23", "property": "relaxed structure and ground state", "method": {"name": "vdW-DF3-opt2", "program": "VASP 6.6.1", "in_general": "The crystal is relaxed with density functional theory in VASP, a plane-wave PAW code, using vdW-DF3-opt2, a nonlocal van der Waals functional, with spin. DFT starts from a learned potential's guess (PET-MAD or PET-OMat) where that lies near the starting structure, and from the starting structure too where the guess goes far. A few collinear magnetic orders are tried wherever a moment survives, and the relaxation keeps the starting symmetry unless such an order lowers it. All this is at 0 K, for perfectly ordered crystals, without zero-point energy, spin–orbit coupling or a Hubbard U. VASP gives the energies, forces and stresses, and our own optimiser moves the atoms and the cell, with the stress corrected for the finite cutoff.", "caveats": ["Spin–orbit coupling, which is left out, may narrow this gap. In our tests on 266 insulators with bismuth, pooled over methods from PBE and r²SCAN to hybrids and G₀W₀, it took 0.45 eV off the gap in the median, and up to 1.7."]}, "structure": {"cell": {"a": 10.174}, "sites": [["Bi", "24f", 0.0147, 0.1758, 0.6808], ["Ge", "2a", 0, 0, 0], ["O", "8c", 0.1013, 0.1013, 0.1013], ["O", "8c", 0.3041, 0.3041, 0.3041], ["O", "24f", 0.0118, 0.3674, 0.2455]], "relaxed_in": "vdW-DF3-opt2", "starting_structure": "a measured one from the Crystallography Open Database", "before_relaxation": {"space_group": "I23", "cell": {"a": 10.145}, "sites": [["Bi", "24f", 0.0157, 0.1759, 0.6816], ["Ge", "2a", 0, 0, 0], ["O", "8c", 0.0977, 0.0977, 0.0977], ["O", "8c", 0.3019, 0.3019, 0.3019], ["O", "24f", 0.0145, 0.3655, 0.2477]]}}, "values": {"volume_Å3_per_atom": 15.95, "density_g_per_cm3": 9.15, "formation_energy_eV_per_atom": -1.412, "band_gap_eV": 2.36, "least_direct_gap_eV": 2.7, "magnetic_order": "none"}, "measured": ["Measured at an unlisted temperature: a = 10.145 Å (Abrahams et al., Journal of Chemical Physics 47, 4034, 1967; COD 1534137). The relaxed volume is 0.9% larger. In the measured cell, the relaxed fractional coordinates put every atom within 0.07 Å of its measured place. One Ge atom's 4 nearest O in the measured crystal lie at a mean of 1.72 Å, and in the relaxed one the same atoms lie at a mean of 1.79 Å. Either the calculation or the measurement may be at fault, since published coordinates are often much less sure than the cell."], "notes_on_the_results": {"notes": ["Relaxed Bi₁₂GeO₂₀: space group I23, 33 atoms in the primitive cell, 15.95 Å³ per atom, 9.15 g/cm³", "Neighbours: Bi has 5 O (3 at 2.11 to 2.24 and 2 at 2.59 to 2.62 Å) [1 more O at 3.07 Å]. Ge has 4 O at 1.79 Å [GeO₄ tetrahedron]. O1 has 1 Ge at 1.79 Å and 3 Bi at 2.62 Å. O2 has 3 Bi at 2.24 Å. O3 has 3 Bi (1 at 2.11, 1 at 2.24 and 1 at 2.59 Å, the nearest two 118° apart). The shortest Bi–Bi distance is 3.59 Å and Bi–Ge 3.71 Å.", "Formation energy: −1.412 eV per atom, from rhombohedral Bi (space group R-3m), Ge (space group Fd-3m) and O₂ molecules.", "Magnetism: no moments survive from a start with parallel spins.", "Band gap (vdW-DF3-opt2): 2.36 eV, indirect, from Γ to H. The least direct gap is 2.70 eV, at a point near k = (0.6, 0, 0). Spin–orbit coupling, which is left out, may narrow this gap. In our tests on 266 insulators with bismuth, pooled over methods from PBE and r²SCAN to hybrids and G₀W₀, it took 0.45 eV off the gap in the median, and up to 1.7. Here k is in the reciprocal axes of the conventional cell."]}, "run_times": {"this_calculation": ["VASP, vdW-DF3-opt2 single point (33 atoms, 2×2×2 k-mesh, spin-polarised, light settings): 2.5 min on 32 vCPUs (AMD EPYC).", "The learned potential PET-OMat, finite-difference Hessian to precondition DFT's relaxation, 2 runs (33 atoms): 11 s each on 4 vCPUs (AMD EPYC).", "VASP, vdW-DF3-opt2 relaxation, 2 runs (33 atoms): 5.0 min (2×2×2 k-mesh, 4 steps) and 8.1 min (4×4×4 k-mesh, 3 steps) on 32 vCPUs (AMD EPYC).", "VASP, vdW-DF3-opt2 single point with band energies (33 atoms, 3×3×3 k-mesh, bands at 62 k-points): 13 min on 32 vCPUs (AMD EPYC).", "Together these used 15 vCPU-hours."]}}